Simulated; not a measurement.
{"title": "Cl₂ breaking its Cl–Cl bond, on bare GaP(110)", "sort": "an etchant's dissociation", "process": "chemical etching, by neutral molecules or atoms in a vacuum, with no ions, light or solvent", "equation": "the surface + Cl₂(g) → Cl (on 1 Ga) + Cl (on 1 P)", "notation": "A star marks an atom that is bound to the rest of the solid, a dot a dangling bond, and (g) one molecule or atom in the gas.", "surface": "bare GaP(110).", "molecules": ["Cl₂, chlorine"], "series": [{"series": "A molecule breaks one of its bonds on a bare surface (the surface: bare GaP(110))", "what_changes": "the etchant", "here": "Cl₂"}, {"series": "A molecule breaks one of its bonds on a bare surface (the etchant: Cl₂)", "what_changes": "the surface and its site", "here": "bare GaP(110)"}], "method": {"slab": "The slab was cut from the bulk crystal, with 5 atomic layers and a bare, relaxed back. The lowest 2 are held. For this record DFT relaxed all but the 24 held atoms of the slab's 60 (Ga₃₀P₃₀), in a periodic cell of 11.53 by 10.87 Å at 90° (1.25 nm²) that is 25 Å high.", "dft": "Plane-wave PAW DFT, with a cutoff of 510 eV (around which the plane waves fade out), a 2×2 mesh of k-points shifted from Γ by 0.5 and 0.5 of a step, Gaussian smearing of 0.01 eV and a dipole correction. Each gas is one molecule in a box, at the same cutoff. Structures were converged on r²SCAN+rVV10's own forces, to 0.03 eV/Å unless a doubt says otherwise, by our optimiser, in which a learned potential only chooses the next point. Each energy is then a single point with a search for lower electronic states, magnetic ones included. The values in HSE06-D3(BJ), rev-vdW-DF2, RPBE and ωB97M-V are such single points on r²SCAN+rVV10's structures, and not those methods' own minima or saddles. RPBE has no dispersion term, so can put a state that dispersion binds, as it does a large adsorbed molecule, far too high.", "search": "Paths were searched with the potential PET-MAD (PET-MAD-S 1.6, learned from r²SCAN without spin), with D3(BJ) added. From 4 choices of reacting atoms it relaxed 102 poses with the bonds half made, tried to climb from 20 of them to saddles, and drove the bonds from 10 other starts, and found 10 paths, repeats included. The choices were of these sorts: with only Cl drawn to Ga; with Cl drawn to Ga and Cl to P; with Cl drawn to Ga and Cl to Ga. One of the lowest paths was then tried in DFT. A lower path, or another reaction altogether, may exist. Any barrier between the gas and the path's start wasn't searched for in DFT. Beside those counts, a second search from 40 new starts, with another learned potential, offered DFT no further path. The lowest product was sought from poses of the whole gas, and then by 429 relaxations in another learned potential, with the fragments set down at random sites or as in like cases' products. DFT relaxed 2 of the forms that those searches gave. The times that are listed leave out those searches' runs on the potentials.", "zero_point_terms": "They are harmonic, from the vibrations of 10 atoms at and around the reacting bonds, with all the others held."}, "known_errors": ["This sort of step hasn't been checked against measurements. Where 17 saddles from the same search were set against experiments, mostly for small molecules on silicon and metals, r²SCAN+rVV10's energy from the gas was off by 0.38 eV on average (70% of their mean size), and too low in 16.", "In a random 44 steps with a whole barrier, a harder search from another seed moved that by a mean 0.04 eV (3%), and lowered no highest saddle by over 0.05 eV, but in two it found only a barrier 0.3 or 0.5 eV (5 or 48%) higher. Of eight with a partial or stray path, it lowered one by 1.05 eV (75% of those barriers' mean). Of 11 with no barrier, it gave a saddle in one. ", "Energies are electronic ones, extrapolated to no smearing, with no zero-point, thermal or entropy terms and no spin–orbit coupling. They hold for this slab and coverage, and the slab's size wasn't varied for this case."], "reacting_bonds": {"mechanism_searched": "One Cl–Cl bond parts. The halves were drawn towards open atoms of the surface, but are free to end anywhere, or to part further.", "site_and_mechanism": "with Cl drawn to Ga and Cl to Ga", "bonds_to_break": ["Cl61–Cl62"], "pairs_that_the_search_drew_together": ["Ga49–Cl61", "Ga51–Cl62"]}, "outcome": "No barrier was found along this path. DFT followed it downhill to the reacted state. It starts 0.26 eV below the reactants apart, with the gas's nearest atom 3.9 Å from one of the surface's. The gas can also stay whole, as the adsorbed complex, and the barrier from that is unknown. The lowest product found is another form of Cl (on 1 Ga) + Cl (on 1 P).", "values": [{"quantity": "barrier from the path's start to its end", "definition": "No saddle was found, in r²SCAN+rVV10. The other methods didn't test that.", "eV": {"r²SCAN+rVV10": 0.0}}, {"quantity": "adsorption energy", "definition": "The energy of the adsorbed complex less that of the reactants apart. It's negative where the gas binds, before it reacts. Only places near the reacting sites were searched.", "eV": {"r²SCAN+rVV10": -0.57, "HSE06-D3(BJ)": -0.46, "rev-vdW-DF2": -0.59, "RPBE": -0.07, "ωB97M-V": -0.1}, "agreement": "The slab's 4 methods with dispersion agree on the sign, and span 0.49 eV, or 86% of r²SCAN+rVV10's value. RPBE, without dispersion, has the same sign as r²SCAN+rVV10.", "zero_point_term_to_add_eV": {"r²SCAN+rVV10": 0.01}}, {"quantity": "reaction energy", "definition": "The energy of the path's end less that of the reactants apart. It's negative where the step releases energy. The product is the minimum in which this path ends, and may not be the lowest.", "eV": {"r²SCAN+rVV10": -3.01, "HSE06-D3(BJ)": -3.02, "rev-vdW-DF2": -2.76, "RPBE": -2.13, "ωB97M-V": -2.92}, "agreement": "The slab's 4 methods with dispersion agree on the sign, and span 0.26 eV, or 9% of r²SCAN+rVV10's value. RPBE, without dispersion, has the same sign as r²SCAN+rVV10.", "zero_point_term_to_add_eV": {"r²SCAN+rVV10": 0.03}}, {"quantity": "reaction energy to the lowest product found", "definition": "The energy of the same bond's splitting, to the lowest product of a separate search over sites and conformers, which a learned potential proposed and DFT relaxed. No path to that product was calculated. This case's series take this value. In it Cl61 is bonded to Ga49; Cl62 is bonded to P55.", "eV": {"r²SCAN+rVV10": -3.51, "HSE06-D3(BJ)": -3.55, "rev-vdW-DF2": -3.22, "RPBE": -2.62, "ωB97M-V": -3.48}, "agreement": "The slab's 4 methods with dispersion agree on the sign, and span 0.33 eV, or 9% of r²SCAN+rVV10's value. RPBE, without dispersion, has the same sign as r²SCAN+rVV10."}], "states": {"about": "All of these are r²SCAN+rVV10's, unless a key names another method. An atom's number is its place in the cell, and a bonded neighbour is any atom within about 1.3 times the sum of the covalent radii, which at a saddle can be a mere contact. Energies count from the surface before the step, with any arriving gas far away. A slab's gap and edges are those of the whole thin slab at its k-points, surface states and underside included, so they aren't the material's own. Those points omit Γ, so they can overstate even the slab's gap, and serve only to compare states. Where a molecule has no bound empty level, its LUMO is a state of its box. The dipole is the whole cell's, and is positive where its positive end is on top.", "in_order": [{"state": "the surface before the step", "is": "a minimum", "bonded_neighbours_Å": {"Ga49": "P59 2.31, P55 2.31, P43 2.32", "Ga51": "P55 2.31, P57 2.31, P45 2.32"}, "bader_charges_e": {"Ga49": 0.84, "Ga51": 0.84}, "gap_eV": {"r²SCAN+rVV10": 1.84, "HSE06-D3(BJ)": 2.26}, "band_edges_from_the_vacuum_eV": {"r²SCAN+rVV10": {"highest_filled": -5.87, "lowest_empty": -4.03}, "HSE06-D3(BJ)": {"highest_filled": -6.09, "lowest_empty": -3.83}}, "dipole_e_Å": 0.0}, {"state": "the arriving gas", "is": "a molecule of Cl₂", "lengths_Å": {"Cl61–Cl62": 1.99}, "bonded_neighbours_Å": {"Cl61": "Cl62 1.99", "Cl62": "Cl61 1.99"}, "bader_charges_e": {"Cl61": 0.0, "Cl62": 0.0}, "homo_lumo_gap_eV": {"r²SCAN+rVV10": 3.47, "HSE06-D3(BJ)": 4.75}}, {"state": "the adsorbed complex", "is": "a minimum off the path, the lowest that was found with the gas whole, which may lie at another site", "energy_eV": -0.57, "lengths_Å": {"Cl61–Cl62": 2.17, "Cl61–Ga49": 2.42, "Cl61–P55": 2.75}, "bonded_neighbours_Å": {"Ga49": "P59 2.31, P43 2.32, P55 2.40, Cl61 2.42", "P55": "Ga51 2.32, Ga49 2.40, Ga40 2.41", "Cl61": "Cl62 2.17, Ga49 2.42", "Cl62": "Cl61 2.17"}, "bader_charges_e": {"Ga49": 0.93, "P55": -0.72, "Cl61": -0.15, "Cl62": -0.16, "sum over the atoms from the gas": -0.31}, "gap_eV": {"r²SCAN+rVV10": 1.21, "HSE06-D3(BJ)": 1.71}, "dipole_e_Å": -0.2}, {"state": "the path's start", "is": "no minimum, but the point from which DFT's free relaxation began, as the potential's search placed it", "energy_eV": -0.26, "lengths_Å": {"Cl61–Cl62": 1.99, "Ga49–Cl61": 3.87, "Ga51–Cl62": 3.93}}, {"state": "the path's end", "is": "a minimum", "energy_eV": -3.01, "lengths_Å": {"Cl61–Cl62": 3.31, "Ga49–Cl61": 4.27, "Ga51–Cl62": 4.36}, "bonded_neighbours_Å": {"Ga49": "Cl62 2.20, P55 2.35, P59 2.37, P43 2.41", "Ga51": "P55 2.28, P57 2.31, P45 2.35", "Cl61": "P60 2.04", "Cl62": "Ga49 2.20"}, "bader_charges_e": {"Ga49": 1.08, "Ga51": 0.84, "Cl61": -0.56, "Cl62": -0.64, "sum over the atoms from the gas": -1.2}, "gap_eV": {"r²SCAN+rVV10": 1.76, "HSE06-D3(BJ)": 2.2}, "dipole_e_Å": -0.27, "other_bonds_since_the_reactants": "Ga49–Cl62 and P60–Cl61 formed"}]}, "structures": {"about": "Positions in Å of the reacting groups and the atoms that hold them, with the vacuum along +z. The minima and saddles are r²SCAN+rVV10's. The slab is periodic in its plane, so two bonded atoms may be printed a cell apart.", "the path's start": "P43 3.85 -1.38 11.98; P45 7.69 -1.38 11.98; Ga49 3.85 0.37 13.51; Ga51 7.68 0.37 13.51; P55 5.77 1.51 14.10; P57 9.61 1.50 14.10; P59 1.92 1.50 14.10; P60 1.92 -3.93 14.10; Cl61 4.73 -1.21 16.94; Cl62 6.71 -1.21 16.98", "the path's end": "P43 3.86 -1.30 12.05; P45 7.68 -1.36 12.03; Ga49 3.90 0.22 13.93; Ga51 7.67 0.43 13.54; P55 5.79 1.62 14.07; P57 9.62 1.53 14.09; P59 1.95 1.54 14.13; P60 1.87 -4.21 13.77; Cl61 1.62 -3.07 15.44; Cl62 4.19 -1.00 15.74"}, "run_times": ["search for the step's paths with the learned potential PET-MAD and D3(BJ) (62 atoms): 883 s on 16 vCPUs (AMD EPYC).", "starts for a second search with the learned potential PET-MAD and D3(BJ) (62 atoms): 111 s on 8 vCPUs (Intel Xeon).", "searches for saddles and their ends with a learned potential, and not DFT (62 atoms): 15 s on one shared H100.", "r²SCAN+rVV10 relaxation, with the learned potential PET-MAD choosing the steps, 4 runs (60 to 62 atoms): 63 to 79 s each on 16 vCPUs (AMD EPYC 9755, Intel Xeon, Intel Xeon 6975P-C).", "r²SCAN+rVV10 single point, with a search for lower electronic states, 6 runs (60 to 62 atoms): 93 to 351 s each on 16 vCPUs (AMD EPYC, AMD EPYC 9755, Intel Xeon).", "r²SCAN+rVV10 relaxation of a molecule in the DFT code, with the learned potential PET-MAD choosing the steps (2 atoms): 10 s on 8 vCPUs (AMD EPYC).", "r²SCAN+rVV10 single point of a molecule in the DFT code, with a search for lower electronic states (2 atoms): 13 s on 8 vCPUs (AMD EPYC).", "r²SCAN+rVV10 search for saddles and their ends in the DFT code, with the learned potential PET-MAD choosing the steps (62 atoms): 389 s on 16 vCPUs (Intel Xeon).", "rev-vdW-DF2 single point, with a search for lower electronic states, 2 runs (60 to 62 atoms): 38 to 99 s each on 16 vCPUs (AMD EPYC, AMD EPYC 9755).", "RPBE single point, with a search for lower electronic states, 2 runs (60 to 62 atoms): 69 to 77 s each on 16 vCPUs (AMD EPYC 9755, Intel Xeon).", "HSE06-D3(BJ) single point, with a search for lower electronic states, 2 runs (60 to 62 atoms): 21 to 22 s each on one H100.", "ωB97M-V single point, with a search for lower electronic states, 2 runs (60 to 62 atoms): 37 to 39 s each on one H100.", "rev-vdW-DF2 single point of a molecule in the DFT code, with a search for lower electronic states (2 atoms): 9 s on 8 vCPUs (AMD EPYC).", "RPBE single point of a molecule in the DFT code, with a search for lower electronic states (2 atoms): 5 s on 8 vCPUs (AMD EPYC).", "HSE06-D3(BJ) single point of a molecule in the DFT code, with a search for lower electronic states (2 atoms): 9 s on 8 vCPUs (AMD EPYC).", "ωB97M-V single point of a molecule in the DFT code, with a search for lower electronic states (2 atoms): 19 s on 8 vCPUs (AMD EPYC).", "rev-vdW-DF2 single points on 2 structures in the DFT code, with a search for lower electronic states (62 atoms): 155 s on 16 vCPUs (Intel Xeon).", "RPBE single points on 2 structures in the DFT code, with a search for lower electronic states (62 atoms): 100 s on 16 vCPUs (Intel Xeon).", "HSE06-D3(BJ) single points on 2 structures in the DFT code, with a search for lower electronic states (62 atoms): 36 s on one H100.", "ωB97M-V single points on 2 structures in the DFT code, with a search for lower electronic states (62 atoms): 83 s on one H100.", "r²SCAN+rVV10 force constants by finite differences in the DFT code, 3 runs (60 to 62 atoms): 756 to 1,105 s each on 16 vCPUs (AMD EPYC 9755).", "r²SCAN+rVV10 force constants by finite differences in the DFT code (2 atoms): 23 s on 8 vCPUs (AMD EPYC)."]}